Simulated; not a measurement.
{"formula": "CaHf(AsO4)2", "space_group": "C2/m", "property": "electric field gradients and quadrupole couplings", "method": {"name": "r²SCAN", "program": "dft", "known_error": "In our tests on 74 crystals, 83 quadrupole couplings of various elements lay typically 10% from the measured ones, and within 25% four times in five, though small ones can be far off."}, "notes": ["The gradients are for atoms at rest. Vzz is the tensor's principal value of largest size. A coupling is the size of eQVzz/h, for the isotope's tabulated quadrupole moment Q (Stone, IAEA, INDC(NDS)-0833, 2021). A site's number counts its element's sites in the structure's order.", "Spin–orbit coupling is left out, which can move the gradients at and beside Hf. In our tests it moved some heavy elements' by next to nothing, and Bi's in Bi₂Se₃ by over half.", "The remaining notes are on the crystal's structure and ground state.", "The gap in r²SCAN is typically 20 to 30% too narrow, by our tests."], "caution": "Some of these results are doubtful; see the notes after them.", "structure": {"cell": {"a": 8.372, "b": 5.594, "c": 7.188, "beta": 89.81}, "sites": [["Ca", "2a", 0, 0, 0], ["Hf", "2c", 0, 0, 0.5], ["As", "4i", 0.3594, 0, 0.2626], ["O", "4i", 0.2386, 0, 0.4499], ["O", "4i", 0.2726, 0, 0.058], ["O", "8j", 0.0242, 0.2499, 0.7165]], "relaxed_in": "r²SCAN", "starting_structure": "a calculated one, made by putting other elements into a structure from the Materials Project or the Crystallography Open Database and relaxing it with the learned potential PET-OMat"}, "values": {"sites": {"Ca": {"Vzz_1e21_V_per_m2": -3.97, "asymmetry": 0.84, "isotope": "43Ca", "quadrupole_coupling_size_MHz": 3.92, "highest_NQR_line_MHz": 0.777}, "Hf": {"Vzz_1e21_V_per_m2": -19.1, "asymmetry": 0.36, "isotope": "177Hf", "quadrupole_coupling_size_MHz": 1555, "highest_NQR_line_MHz": 329}, "As": {"Vzz_1e21_V_per_m2": -8.46, "asymmetry": 0.03, "Vzz_axis": "towards a neighbouring O", "isotope": "75As", "quadrupole_coupling_size_MHz": 63.6, "highest_NQR_line_MHz": 31.8}, "O1": {"Vzz_1e21_V_per_m2": 12.6, "asymmetry": 0.16, "isotope": "17O", "quadrupole_coupling_size_MHz": 7.79, "highest_NQR_line_MHz": 2.33}, "O2": {"Vzz_1e21_V_per_m2": 13.9, "asymmetry": 0.22, "isotope": "17O", "quadrupole_coupling_size_MHz": 8.61, "highest_NQR_line_MHz": 2.56}, "O3": {"Vzz_1e21_V_per_m2": 12.0, "asymmetry": 0.21, "isotope": "17O", "quadrupole_coupling_size_MHz": 7.42, "highest_NQR_line_MHz": 2.21}}}, "ground_state": {"method": "r²SCAN", "program": "dft", "energy_above_hull_meV_per_atom": 30, "magnetic_order": "none"}, "notes_on_the_results": {"notes": ["By Löwdin's projections, As's p orbital along the axis of Vzz holds 0.65 electrons, and the two across it 0.66 each on average. These counts move charge from anions to cations, so they compare only between sites with like neighbours, and to about 0.03 electron. In our tests an imbalance of under 0.2 electron followed the gradient poorly.", "Where the asymmetry is near 1, Vzz's sign and axis say little."]}, "run_times": {"this_property": ["r²SCAN single point with electric field gradients (12 atoms, 240 k-points): 13 s on 4 vCPUs (AMD EPYC).", "r²SCAN single point (12 atoms, 240 k-points): 23 s on 4 vCPUs (AMD EPYC).", "Together these used 2.4 vCPU-minutes."]}}